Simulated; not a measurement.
{"formula": "DyAuIn", "space_group": "P-62m", "property": "Mössbauer parameters", "of": {"nucleus": "197Au"}, "method": {"name": "r²SCAN", "program": "our DFT code", "known_error": "Those of linear gold(I) were 11 to 38% too small, and those of square-planar gold(III) up to 1.9 mm/s off, most of all where the measured one is near zero."}, "notes": ["Spin–orbit coupling is left out, which can move the gradients at and beside Au and In. In our tests it moved some heavy elements' by next to nothing, and Bi's in Bi₂Se₃ by over half.", "The line was fitted to shifts from −1.47 to +2.45 mm/s, so one outside that range may be further off.", "The remaining notes are on the crystal's structure and ground state.", "Dy is calculated as trivalent, with its 4f electrons held in the core, so their moment and levels are left out. Its PAW file is pslibrary's, regenerated with an added f projector that was set by agreement with VASP.", "The ground state's values with spin–orbit coupling are our DFT code's without it, plus the changes that VASP finds in r²SCAN, since our DFT code can't add it with our PAW files that hold 4f electrons in the core."], "caution": "Some of these results are doubtful; see the notes after them.", "structure": {"cell": {"a": 7.738, "c": 3.919}, "sites": [["Dy", "3f", 0.4034, 0, 0], ["Au", "1a", 0, 0, 0], ["Au", "2d", "1/3", "2/3", 0.5], ["In", "3g", 0.7378, 0, 0.5]], "relaxed_in": "r²SCAN", "starting_structure": "a measured one from the Crystallography Open Database"}, "values": {"sites": {"Au1": {"isomer_shift_mm_per_s": null, "quadrupole_splitting_mm_per_s": 1.69, "Vzz_1e21_V_per_m2": 15.9, "asymmetry": 0, "Vzz_axis": "along c"}, "Au2": {"isomer_shift_mm_per_s": null, "quadrupole_splitting_mm_per_s": 2.14, "Vzz_1e21_V_per_m2": 20.2, "asymmetry": 0, "Vzz_axis": "along c"}}}, "ground_state": {"method": "r²SCAN", "program": "our DFT code", "energy_above_hull_meV_per_atom": 0, "magnetic_order_without_4f_moments": "none"}, "notes_on_the_results": {"notes": ["The parameters are for atoms at rest. Velocities are for the γ ray of 77.3 keV. The splitting has the sign of eQVzz, for the ground level's tabulated quadrupole moment Q of +547 mb (Stone, IAEA, INDC(NDS)-0833, 2021). A site's number counts its element's sites in the structure's order.", "At Au1 the isomer shift comes out as +4.38 mm/s.", "At Au1, a coarser mesh of k-points changes the quadrupole splitting by 0.26 mm/s.", "At Au2 the isomer shift comes out as +5.01 mm/s.", "By Löwdin's projections in our DFT code, Au1's d orbitals hold 9.54 electrons, and dxy + dx²−y² − (dxz + dyz)/2 − dz² is 0.00, with z along the axis of Vzz; Au2's d orbitals hold 9.54 electrons, and dxy + dx²−y² − (dxz + dyz)/2 − dz² is −0.02, with z along the axis of Vzz. These counts move charge from anions to cations, so they compare only between sites with like neighbours, and to about 0.03 electron. A positive imbalance makes Vzz more positive, but uneven p orbitals, which aren't counted, often outweigh it.", "The isomer shift is against a source in Pt, from the density at the nucleus by a straight line that is fitted to the measured shifts of 12 sites. It misses those by nearly a fifth of their range, so the shift isn't given as a value. Any hyperfine field from the 4f moments of Dy is left out.", "The remaining notes are on the crystal's structure and ground state.", "Learned potentials relaxed some other structures of this formula and put them higher, and DFT didn't calculate them, so one may still be lower."]}, "run_times": {"this_property": ["Our DFT code, r²SCAN single point with electric field gradients (9 atoms, 2,541 k-points): 2.2 min on 4 vCPUs (Intel Xeon).", "Our DFT code, r²SCAN single point with electric field gradients on a coarser k-mesh as a check (9 atoms, 1,296 k-points): 90 s on 4 vCPUs (Intel Xeon).", "Our DFT code, r²SCAN single point (9 atoms, 637 k-points): 74 s on 4 vCPUs (AMD EPYC).", "Together these used 20 vCPU-minutes."]}}